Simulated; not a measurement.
{"formula": "FeIr", "space_group": "Pnma", "property": "altermagnetism and spin splitting", "method": {"name": "r²SCAN", "program": "dft", "known_error": "Its classing of a given order agreed with a second analysis for all 137 antiferromagnets in our tests, so it is as sure as the calculated order and structure."}, "notes": ["The values leave out spin–orbit coupling.", "The remaining notes are on the crystal's structure and ground state.", "r²SCAN puts the magnetic metals Cr, Fe and Co too low in energy beside many of their compounds, so one that has been made can seem unstable, most of all where that element is among its competing phases.", "r²SCAN can give a metal moments that are too large, or that the real one lacks, and can choose the wrong order."], "caution": "The crystal's structure or ground state is in some doubt; see the notes after the results.", "structure": {"cell": {"a": 4.697, "b": 4.29, "c": 5.232}, "sites": [["Fe", "4c", 0.0885, 0.25, 0.1288], ["Ir", "4c", 0.0959, 0.25, 0.6303]], "relaxed_in": "r²SCAN", "starting_structure": "a calculated one from the Alexandria database"}, "values": {"is_altermagnet": false, "largest_spin_moment_within_a_sphere_μB": 3.02, "best_other_order_less_best_altermagnet_meV_per_magnetic_atom": -143}, "ground_state": {"method": "r²SCAN", "program": "dft", "energy_above_hull_meV_per_atom": 118, "magnetic_order": "antiferromagnetic"}, "notes_on_the_results": {"notes": ["In the calculated order, spins are opposed in 3/4 of the Fe–Fe pairs at 2.67 Å and in half at 3.71 Å. The real crystal's pattern can be another.", "It isn't an altermagnet, since a translation takes one spin's atoms to the other's, which makes the two spins' bands the same at every k-point. Of the orders that were searched, the best altermagnet lies 143 meV per Fe higher. That compares the best order of each sort on the structure and k-points of the search's rougher runs, and so leaves out what each gains by relaxing.", "The remaining notes are on the crystal's structure and ground state.", "The crystal lies 118 meV per atom above another structure of this formula, one built by analogy with a form of FeRh, in space group Pm-3m.", "In its magnetic order, a distortion strains the crystal by up to 0.7% and shifts atoms by up to 0.02 Å, which is averaged out in the structure that is given."]}}